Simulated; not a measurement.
{"property": "capture of carriers at a defect's level", "host": "SiGe, ordered as zinc blende (the real alloy is random)", "formula": "SiGe", "space_group": "F-43m", "defect": "Cu on a site of Si", "symbol": "Cu_Si", "level": "(-2/-3)", "series": ["Capture at the levels of Cu_Si in SiGe, ordered as zinc blende (the real alloy is random)", "Capture at the (-2/-3) level of Cu_Si in SiGe, ordered as zinc blende (the real alloy is random), alone and with a neighbouring defect", "Capture at the (-2/-3) level of defects on a site of Si in SiGe, ordered as zinc blende (the real alloy is random)", "Capture at the (-2/-3) level of Cu on a group-IV site, in several hosts"], "method": "Every value is calculated by DFT, and not measured, in our plane-wave PAW DFT code. Each is under its method's name: the screened hybrid HSE06; DD-r²SCAN, which is r²SCAN with a share of 1/ε∞ = 0.081 of unscreened exact exchange; the middle-range hybrid HISS; or plain r²SCAN, whose gap is too narrow. The cell has 216 sites, on r²SCAN's lattice, with a shifted 2×2×2 k-mesh and smooth cutoffs centred on 360 eV (HSE06 and HISS) and 450 eV (DD-r²SCAN and r²SCAN). The defect's runs and the band edges take large frozen cores for Ge. Each charge's start came from a search of many sites, shapes and spins in r²SCAN and HSE06. HSE06 relaxed those starts. To find two states that a downhill path joins, one charge's structure is then given the other charge and relaxed. Each method relaxed both states at those spins, and followed each along the line through the minima, with closed shells kept unpolarised. Lower electronic states were searched for at both minima's structures, and not at the other points. The points take a looser SCF tolerance than the default, which moved a test's energy by under 0.2 meV. Where the carrier leaves its orbital on the defect, the difference of the two curves is extended as a straight line. Levels have Kumagai and Oba's correction (Phys. Rev. B 89, 195205), and count from that method's own band edges. Cross-sections follow Alkauskas, Yan and Van de Walle (Phys. Rev. B 90, 075202), on each method's anharmonic curves. All take HSE06's electron–phonon coupling with the bands within 26 meV of the edge, uncorrected for the cell's charge, and a point charge's Sommerfeld factor at HSE06's harmonic mean mass. That analysis is by our own code. There is no spin–orbit coupling, dispersion term, vibrational entropy or narrowing of the gap by vibrations.", "lab_check": {"result": "This kind missed most of the marks that were set before it was compared with measurements. Only its levels passed. The figures are HSE06's, mostly for Si, Ge and GaN, and no gate oxide or silicon nitride was checked.", "levels": "Passed in HSE06 and DD-r²SCAN, and missed in the other two. 55 of 57 were found, and missed by 0.13 eV on average (10% of the gap), and by up to 0.67. DD-r²SCAN's missed by 0.13, HISS's by 0.18 and r²SCAN's by 0.28. Differences within a host missed by 0.14 eV, which is 90% of their mean size, though those over 0.2 eV had the right sign in 93% of pairs. The only three in oxides (Ga₂O₃ and ZnO) were all about 0.4 eV too shallow (34 to 71% of their depth). HSE06's gaps of GaN and AlN are 8% too narrow, and the other hybrids' 5 to 16% too wide. Oxides' gaps may be further off.", "relaxation_energies": "Missed. 20 were too large by 0.17 eV on average (53% of the measured mean), as an offset and not a factor, and the other hybrids' were larger still. In GaN about 0.07 eV of that comes from how the measured ones are defined. Changes within a host were good to 28%, and those over 0.1 eV had the right sign in 96% of pairs. Ten phonon energies were 37% too low, largely as they leave out the ions beyond the cell.", "light": "Missed. All 16 energies were too low, by 0.45 eV on average (17%; DD-r²SCAN's missed by 12% and HISS's by 11%) and by up to 1.3 in ZnO, though changes over 0.2 eV within a host all had the right sign. Ten widths in GaN were within 11% on average, but their order was unreliable.", "cross_sections": "Missed badly. 30 of 44 got a value. The 16 that release under three times their relaxation energy were off by a median factor of 10, and by up to 10⁵. The other 14 were off by a median factor of about 6,000, and by up to 10¹⁰ or more, nearly all too low, as were all 7 at attractive centres.", "barriers": "Missed. The cross-sections' own had a value for only 11, which missed by 0.02 eV on average, or as much as their size. Of the 16 classical barriers on the curves, 8 were under 0.1 eV, and the rest were 0.12 to 2.3 eV. So a high barrier or a small cross-section here doesn't show that the real capture is slow."}, "known_error": "A random sample, of 69 levels of 25 defects, was repeated in HSE06 in a cell about twice as large, at one k-point. In gaps over 2 eV the levels moved by 0.3% of the gap on average, the relaxation energies by 1.5% of their mean and the barriers by 5% of theirs. In narrower gaps those were 1.3%, 7% and 27%, the last mostly in a few cases. Cross-sections typically moved under twofold, but at worst by over 10⁵ (in Ge). By the later, fuller set of those repeats, about one in nine distances between the minima, and one in seven Huang–Rhys factors, moved by 10% or more. Searching 26 crossings in all coordinates changed their barriers by about 20% of their mean, and lowered 5 by over 0.1 eV. In a small cell, VASP's HSE06 repeated 172 sums of the two relaxation energies to 0.3% of their mean in the wider gaps, and to 0.5% in the narrower. In one more it ended in another electronic state, and was 55% higher. A barrier that rests on an extended curve is rough. Searching 47 defects again, with three times the random moves, found a state that was over 0.1 eV lower at 5 of their 154 stable charges (3%), all in oxides.", "definitions": "Q is the mass-weighted distance along the straight line from the higher charge's minimum (x = 0) to the lower's (x = 1). A charge's relaxation energy is its energy at the other's structure above its own minimum. Its phonon energy is from the cell's curvature along Q about that minimum, and its Huang–Rhys factor counts the phonons in its relaxation. A barrier on the curves is the least classical energy at which the two states meet, with the carrier at its band's edge. Tunnelling or a crossing off the line can make a real activation energy far lower, and a repulsive centre's field adds to it. Marcus's is (released − λ)²/4λ, for the mean relaxation energy λ, where the two are within twofold. A capture is inverted if it releases more than the final charge's relaxation energy. Light's energies are vertical ones, between the level and that band's edge. They're given where they lie in the gap and both charges keep the carrier on the defect, and don't show that it glows. A width is at half height, for a Gaussian. It takes one vibration along the line for all those in the cell, and so is narrower than they would give wherever soft and stiff ones both take part. A cross-section is for direct capture by many phonons alone, into one final structure, and is the coefficient over √(3kT/m), with the density-of-states mass. It leaves out capture through excited or hydrogen-like states, other vibrations, Auger capture and light, so a real one can be far larger. The carrier is taken to be in its band, though many oxides trap holes by themselves. A host's atom between the sites, with an empty site beside it, has sometimes just swung aside by about 1 Å, with its bonds whole. A small v is a vacancy.", "notes_with_values_in_HSE06_unless_they_name_another_method": ["Some of these results are doubtful; see the notes after them."], "band_gap_eV": {"HSE06": 1.09, "DD-r²SCAN": 1.1, "HISS": 1.35, "r²SCAN": 0.77}, "level_above_valence_band_eV": {"HSE06": 1.04, "DD-r²SCAN": 1.03, "HISS": 1.22, "r²SCAN": 0.87}, "distance_between_the_minima_u½Å": {"HSE06": 2.15, "DD-r²SCAN": 1.99, "HISS": 2.11, "r²SCAN": 1.77}, "longest_move_of_an_atom_Å": {"HSE06": 0.09, "DD-r²SCAN": 0.08, "HISS": 0.09, "r²SCAN": 0.07}, "states": [{"charge": -2, "net_spin_μB": 1, "structure_in_HSE06": "One Cu lies on a 4-fold site of Si, with 4 Ge at 2.33 Å.", "relaxation_energy_eV": {"HSE06": 0.12, "DD-r²SCAN": 0.1, "HISS": 0.13, "r²SCAN": 0.07}, "phonon_energy_meV": {"HSE06": 15, "DD-r²SCAN": 15, "HISS": 16, "r²SCAN": 15}, "Huang_Rhys_factor": {"HSE06": 7.9, "DD-r²SCAN": 6.9, "HISS": 8.3, "r²SCAN": 4.9}}, {"charge": -3, "net_spin_μB": 0, "structure_in_HSE06": "One Cu lies on a 4-fold site of Si, with 4 Ge at 2.30 Å.", "relaxation_energy_eV": {"HSE06": 0.11, "DD-r²SCAN": 0.1, "HISS": 0.12, "r²SCAN": 0.08}, "phonon_energy_meV": {"HSE06": 14, "DD-r²SCAN": 15, "HISS": 15, "r²SCAN": 15}, "Huang_Rhys_factor": {"HSE06": 7.9, "DD-r²SCAN": 7.0, "HISS": 8.1, "r²SCAN": 5.5}}], "electron_capture": {"reaction": "Cu_Si(-2) + e⁻ → Cu_Si(-3)", "centre": "repulsive", "energy_released_eV": {"HSE06": 0.06, "DD-r²SCAN": 0.07, "HISS": 0.13, "r²SCAN": -0.09}, "barrier_rests_on_an_extended_curve_in": "r²SCAN", "barrier_on_the_curves_eV": {"HSE06": 0.01, "DD-r²SCAN": 0.0, "HISS": 0.0, "r²SCAN": 0.1}, "Marcus's_barrier_eV": {"HSE06": 0.01, "DD-r²SCAN": 0.0, "HISS": 0.0, "r²SCAN": 0.09}, "absorbed_light_that_frees_the_carrier_eV": {"HSE06": 0.17, "DD-r²SCAN": 0.17, "HISS": 0.27}, "no_cross_section": "No usable electron–phonon coupling was obtained."}, "hole_capture": {"reaction": "Cu_Si(-3) + h⁺ → Cu_Si(-2)", "centre": "attractive", "energy_released_eV": {"HSE06": 1.04, "DD-r²SCAN": 1.03, "HISS": 1.22, "r²SCAN": 0.87}, "barrier_rests_on_an_extended_curve_in": "HSE06, DD-r²SCAN, HISS and r²SCAN", "barrier_on_the_curves_eV": {"HSE06": 1.85, "DD-r²SCAN": 2.18, "HISS": 2.14, "r²SCAN": "over 2.5"}, "Marcus's_barrier_eV": {"HSE06": 1.85, "DD-r²SCAN": 2.07, "HISS": 2.33, "r²SCAN": 2.02}, "emitted_light_eV": {"HSE06": 0.92, "DD-r²SCAN": 0.93, "HISS": 1.09}, "its_width_at_0_K_eV": {"HSE06": 0.09, "DD-r²SCAN": 0.09, "HISS": 0.11}, "absorbed_light_that_frees_the_carrier_eV": {"HISS": 1.34}, "doubts_on_the_cross_section": "In HSE06 the capture releases over three times its relaxation energy, where one vibration gives far too little, and other routes usually take over. An attractive centre often captures much faster through its hydrogen-like states.", "direct_multiphonon_cross_section_at_300_K_cm²": {"HSE06": "under 1e-24", "DD-r²SCAN": "under 1e-24", "HISS": "under 1e-24", "r²SCAN": "under 1e-24"}, "in_HSE06": {"coupling_eV_per_u½Å": 0.017, "coupling_taken_at": "Cu_Si(-2)", "Sommerfeld_factor_at_300_K": 16.0}}, "agreement_between_methods": {"the_level_lies": {"in the gap's upper half": "HSE06, DD-r²SCAN and HISS", "outside the gap": "r²SCAN"}, "the_lower_barrier_on_the_curves_is": {"the electron's": "HSE06, DD-r²SCAN, HISS and r²SCAN"}, "the_electron's_capture_is": {"not inverted": "HSE06, DD-r²SCAN and r²SCAN", "inverted": "HISS"}, "the_hole's_capture_is": {"inverted": "HSE06, DD-r²SCAN, HISS and r²SCAN"}, "range_of_λ_among_the_hybrids_as_percent_of_its_mean": 21}, "atoms_in_HSE06": {"orbital_that_takes_the_carrier": "By Löwdin's projections at x = 0.5 and one k-point, which can make like atoms differ, it has 16% on Ge3 (mostly p), 12% on Cu1 (mostly d), 10% on Ge1 (mostly p), 10% on Ge2 (mostly p) and 6% on Ge4 (mostly p), and 10% on the half of the atoms that is furthest from the defect.", "bonds_and_near_distances_that_change_most_Å_from_-2_to_-3": ["Ge4–Cu1 2.328 → 2.301", "Ge3–Cu1 2.328 → 2.301", "Ge2–Cu1 2.328 → 2.301", "Ge1–Cu1 2.327 → 2.301", "Ge2–Si2 2.368 → 2.387", "Si1–Ge1 2.368 → 2.387"], "columns": "atom | place at x = 0, in Å from the defect's middle | move to x = 1, in Å | moments at x = 0 and 1, in μB", "nearest_atoms": ["Cu1 | 0.00 0.00 0.00 | 0.00 0.00 0.00 | 0.20 0.00", "Ge1 | -1.38 -1.27 -1.38 | 0.05 -0.06 0.05 | 0.08 0.00", "Ge2 | 1.38 -1.27 1.38 | -0.05 -0.06 -0.05 | 0.08 0.00", "Ge3 | 1.38 1.27 -1.38 | -0.05 0.06 0.05 | 0.08 0.00", "Ge4 | -1.38 1.27 1.38 | 0.05 0.06 -0.05 | 0.08 0.00", "Si1 | -2.80 -0.02 -2.80 | 0.05 -0.03 0.05 | 0.00 0.00", "Si2 | 2.80 -0.02 2.80 | -0.05 -0.03 -0.05 | 0.00 0.00"]}, "curves_in_HSE06": {"columns": "x | Q in u½Å | the cell's energy in eV above its own minimum, of Cu_Si(-2) | of Cu_Si(-3). Brackets mark a point that the curve leaves out, as one charge's electrons are changing their state there or before it, and a dash one that wasn't obtained.", "points": ["-4.59 | -9.87 | 2.588 | (3.291)", "-3.35 | -7.22 | 1.396 | (2.067)", "-2.20 | -4.74 | 0.602 | 1.145", "-1.08 | -2.33 | 0.144 | 0.488", "0.00 | 0.00 | 0.000 | 0.113", "0.25 | 0.54 | 0.007 | 0.064", "0.50 | 1.08 | 0.030 | 0.028", "0.75 | 1.61 | 0.066 | 0.007", "1.00 | 2.15 | 0.116 | 0.000", "2.11 | 4.54 | (0.262) | 0.140", "3.30 | 7.10 | – | 0.599", "4.52 | 9.73 | – | 1.399", "5.80 | 12.48 | – | 2.600"]}, "host_crystal": {"primitive_cell_Å": ["2.7734 -2.7734 0.0000", "-2.7734 0.0000 -2.7734", "2.7734 2.7734 0.0000"], "supercell_matrix": [[3, 6, 3], [3, 0, 3], [3, 0, -3]], "nearest_image_Å": 16.6, "means_over_directions_in_HSE06": {"optical_permittivity": 12.37, "static_permittivity": 12.4}, "masses_of_one_band_and_valley_in_HSE06": {"electron": {"density_of_states": 0.33, "harmonic_mean": 0.26}, "hole": {"density_of_states": 0.46, "harmonic_mean": 0.16}}}, "notes_on_the_results": {"notes_with_values_in_HSE06_unless_they_name_another_method": ["In r²SCAN the level lies outside the gap, so one of the two charges would give up its carrier to a band."]}, "run_times": ["HSE06 relaxation and search for lower electronic states in our DFT code, 3 runs (216 atoms): 35 to 73 s each on one H100.", "HSE06 in our DFT code: both charges' relaxations, the points of both curves, and the searches for lower electronic states (216 atoms): 474 s on one H100.", "HSE06 relaxation of the perfect supercell, and band edges in the primitive cell, in our DFT code (216 atoms): 20 s on one H200.", "HSE06 electron–phonon couplings with the band edges in our DFT code (216 atoms): 214 s on one H100.", "DD-r²SCAN in our DFT code: both charges' relaxations, the points of both curves, and the searches for lower electronic states (216 atoms): 602 s on one H100.", "DD-r²SCAN relaxation of the perfect supercell, and band edges in the primitive cell, in our DFT code (216 atoms): 24 s on one H200.", "HISS in our DFT code: both charges' relaxations, the points of both curves, and the searches for lower electronic states (216 atoms): 629 s on one H100.", "HISS relaxation of the perfect supercell, and band edges in the primitive cell, in our DFT code (216 atoms): 24 s on one H200.", "r²SCAN in our DFT code: both charges' relaxations, the points of both curves, and the searches for lower electronic states (216 atoms): 2,559 s on 32 vCPUs (AMD EPYC).", "r²SCAN relaxation of the perfect supercell, and band edges in the primitive cell, in our DFT code (216 atoms): 116 s on 32 vCPUs (Intel Xeon)."]}